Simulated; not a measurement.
{"formula": "Ce2Rh3Sn5", "space_group": "Cmc2_1", "property": "magnetic ground state among collinear orders", "method": {"name": "r²SCAN", "program": "dft", "known_error": "On compounds of Ce, Yb and the actinides in our tests, it told rightly whether a magnet has a net moment or is an antiferromagnet in 29 of 41, and gave moments to 30 of 43 that have no magnetic order. Its competing phases and elements may have used any of our builds. Put on one zero, their energies agreed within 0.13 meV per atom in nine of ten, but about one magnetic run in fifty ended in another state."}, "notes": ["The moments are spins alone, and a site's is that within a sphere whose radius is about 0.4 of its atom's shortest bond.", "A label such as Ce1 counts that element's sites, in the structure's order.", "The values with spin–orbit coupling rest on a further run, with no atom moved and the spins started along c. All the others leave it out. A small change in Ce's spin doesn't show that the coupling matters little.", "r²SCAN leaves the 4f electron of trivalent Ce at the Fermi level, which can make an insulator a metal. A partly filled 4f shell has several states in r²SCAN, and a calculation can end in one that is up to 0.1 eV per atom above the lowest.", "r²SCAN can give a metal moments that are too large, or that the real one lacks, and can choose the wrong order.", "The moment on Ce is the spin alone, without the orbital moment, which opposes the spin and is usually larger."], "caution": "Some of these results are doubtful; see the notes after them.", "values": {"magnetic_order": "antiferromagnetic", "kind_of_order_is_decided_in_this_method": false, "net_moment_μB_per_formula_unit": 0.0, "site_moments_μB": {"Ce1": [0.73, -0.73], "Ce2": [0.95, -0.95]}, "with_spin_orbit": {"sizes_of_spin_moments_μB": {"Ce": {"from": 0.69, "to": 0.92}}}, "without_it_on_the_same_k_points": {"sizes_of_spin_moments_μB": {"Ce": {"from": 0.72, "to": 0.95}}}, "list_of_orders": [{"order": "the ground state's order (spins opposed in half of the Ce1–Ce1 pairs at 3.88 Å, all at 4.52 Å and half of the Ce2–Ce2 pairs at 5.99 Å)", "energy_meV_per_magnetic_atom": -2.5}, {"order": "spins opposed in all of the Ce1–Ce1 pairs at 3.88 Å, all at 4.52 Å and half of the Ce2–Ce2 pairs at 5.99 Å", "energy_meV_per_magnetic_atom": -2.1}, {"order": "spins opposed in none of the Ce1–Ce1 pairs at 3.88 Å, all at 4.52 Å and half of the Ce2–Ce2 pairs at 5.99 Å", "energy_meV_per_magnetic_atom": -1.7}, {"order": "parallel spins", "energy_meV_per_magnetic_atom": 0}]}, "structure": {"cell": {"a": 4.52, "b": 26.547, "c": 7.255}, "sites": [["Ce", "4a", 0, 0.0257, 0], ["Ce", "4a", 0, 0.329, 0.0324], ["Rh", "4a", 0, 0.105, 0.7554], ["Rh", "4a", 0, 0.277, 0.5397], ["Rh", "4a", 0, 0.4487, 0.7802], ["Sn", "4a", 0, 0.0957, 0.3786], ["Sn", "4a", 0, 0.2058, 0.8295], ["Sn", "4a", 0, 0.2105, 0.2491], ["Sn", "4a", 0, 0.3781, 0.5008], ["Sn", "4a", 0, 0.4521, 0.1627]], "relaxed_in": "r²SCAN", "starting_structure": "a calculated one from the Open Quantum Materials Database"}, "ground_state": {"method": "r²SCAN", "program": "dft", "energy_above_hull_meV_per_atom": 0}, "notes_on_the_results": {"notes": ["By their coarse meshes of k-points, the list's energies can be several meV off.", "Learned potentials relaxed some other structures of this formula and put them higher, and DFT didn't calculate them, so one may still be lower.", "The magnetic order is undecided, since the lowest states are too close to rank with confidence. One of them has a net moment of 1.0 μB per formula unit, and the values are for another. Spins are opposed in half of the Ce1–Ce1 pairs at 3.88 Å and in all at 4.52 Å.", "This is the lowest state found from 15 collinear starts. The list's distances and energies, per Ce, are from rougher runs with fewer k-points, on the structure relaxed from parallel spins. With the full k-points, and relaxed only where that promised a gain, this state lies 2.3 meV per Ce below parallel spins. Relaxing this order promised next to no gain, so its structure is the one to which the parallel start relaxed. The list leaves out further states, from −0.4 up."]}}